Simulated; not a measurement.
{"formula": "Hf2RhAu6", "space_group": "C2/m", "property": "electric field gradients and quadrupole couplings", "method": {"name": "r²SCAN", "program": "dft", "known_error": "These runs use's own PAW data, which differ from the ground state's."}, "notes": ["The gradients are for atoms at rest. Vzz is the tensor's principal value of largest size. A coupling is the size of eQVzz/h, for the isotope's tabulated quadrupole moment Q (Stone, IAEA, INDC(NDS)-0833, 2021). A site's number counts its element's sites in the structure's order.", "Spin–orbit coupling is left out, which can move the gradients at and beside Hf and Au. In our tests it moved some heavy elements' by next to nothing, and Bi's in Bi₂Se₃ by over half."], "caution": "Some of these results are doubtful; see the notes after them.", "values": {"sites": {"Hf": {"Vzz_1e21_V_per_m2": -4.28, "asymmetry": 0.16, "isotope": "177Hf", "quadrupole_coupling_size_MHz": 348, "highest_NQR_line_MHz": 74.5}, "Rh": {"Vzz_1e21_V_per_m2": -10.5, "asymmetry": 0.44}, "Au1": {"Vzz_1e21_V_per_m2": -10.9, "asymmetry": 0.04, "Vzz_axis": "towards a neighbouring Au", "isotope": "197Au", "quadrupole_coupling_size_MHz": 144, "highest_NQR_line_MHz": 71.8}, "Au2": {"Vzz_1e21_V_per_m2": -9.42, "asymmetry": 0.45, "Vzz_axis": "along its bonds to Hf and Rh", "isotope": "197Au", "quadrupole_coupling_size_MHz": 125, "highest_NQR_line_MHz": 64.4}, "Au3": {"Vzz_1e21_V_per_m2": 5.26, "asymmetry": 0.82, "Vzz_axis": "at 33° to its shortest bond (to Hf)", "isotope": "197Au", "quadrupole_coupling_size_MHz": 69.6, "highest_NQR_line_MHz": 38.5}}}, "structure": {"cell": {"a": 13.141, "b": 3.815, "c": 6.835, "beta": 112.59}, "sites": [["Hf", "4i", 0.4429, 0, 0.6935], ["Rh", "2a", 0, 0, 0], ["Au", "4i", 0.1033, 0, 0.6637], ["Au", "4i", 0.2241, 0, 0.3343], ["Au", "4i", 0.3382, 0, 0.0003]], "relaxed_in": "r²SCAN", "starting_structure": "a calculated one from the Alexandria database"}, "ground_state": {"method": "r²SCAN", "program": "dft", "energy_above_hull_meV_per_atom": 48, "magnetic_order": "none"}, "notes_on_the_results": {"notes": ["By Löwdin's projections in the DFT code, Au1's d orbitals hold 9.61 electrons, and dxy + dx²−y² − (dxz + dyz)/2 − dz² is −0.02, with z along the axis of Vzz; Au2's d orbitals hold 9.62 electrons, and dxy + dx²−y² − (dxz + dyz)/2 − dz² is +0.03, with z along the axis of Vzz; Au3's d orbitals hold 9.65 electrons, and dxy + dx²−y² − (dxz + dyz)/2 − dz² is +0.03, with z along the axis of Vzz. These counts move charge from anions to cations, so they compare only between sites with like neighbours, and to about 0.03 electron. A positive imbalance makes Vzz more positive, but uneven p orbitals, which aren't counted, often outweigh it.", "The gradient at Au1, Au2 and Au3 is less sure than the known error says. Those of linear gold(I) were 11 to 38% too small, and those of square-planar gold(III) up to 1.9 mm/s off, most of all where the measured one is near zero.", "At Hf and Rh, a coarser mesh of k-points may change the gradient by up to a quarter, or by 0.04 × 10²¹ V/m² where it is small.", "Where the asymmetry is near 1, Vzz's sign and axis say little."]}, "run_times": {"this_property": ["r²SCAN single point with electric field gradients (9 atoms, 2,916 k-points): 1.9 min on 16 vCPUs (Intel Xeon).", "r²SCAN single point with electric field gradients on a coarser k-mesh as a check (9 atoms, 1,280 k-points): 50 s on 16 vCPUs (Intel Xeon).", "r²SCAN single point (9 atoms, 648 k-points): 32 s on 16 vCPUs (Intel Xeon).", "Together these used 52 vCPU-minutes."]}}